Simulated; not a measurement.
{"formula": "Dy3SnC", "space_group": "Pm-3m", "property": "electron–phonon coupling and superconductivity", "method": {"name": "Harmonic phonons and their coupling to the electrons by linear response in r²SCAN, without spin–orbit coupling, and then the isotropic Eliashberg equations, with an assumed μ* of 0.13, the conventional value (arXiv:cond-mat/9604124), which we take at the phonons' root mean square energy", "program": "our DFT code", "known_error": "In our tests on 39 superconductors it gave 0.3 to 5.5 times the measured transition temperature, and typically 1.3 times, on 20 its λ was typically 1.5 times the value inferred from experiment, and a few metals that hardly superconduct, or don't, got transitions of up to 12 K, but no crystal in those tests has 4f moments."}, "notes": ["The mesh of phonons stands for a supercell 15 Å wide. The electrons' smearing of 0.4 eV, with which the phonons were calculated, can hide a weak charge-density wave. For the sums over the Fermi surface, the phonons and their coupling were interpolated onto a much denser mesh.", "The 4f moments of Dy, which would break the pairs and could remove any transition, are left out.", "A transition temperature of zero means that none was found down to 0.1 K.", "The remaining notes are on the crystal's structure and ground state.", "Dy is calculated as trivalent, with its 4f electrons held in the core, so their moment and levels are left out. Its PAW file is pslibrary's, regenerated with an added f projector that was set by agreement with VASP.", "The ground state's values with spin–orbit coupling are our DFT code's without it, plus the changes that VASP finds in r²SCAN, since our DFT code can't add it with our PAW files that hold 4f electrons in the core."], "caution": "Some of these results are doubtful; see the notes after them.", "structure": {"cell": {"a": 4.87}, "sites": [["Dy", "3c", 0, 0.5, 0.5], ["Sn", "1a", 0, 0, 0], ["C", "1b", 0.5, 0.5, 0.5]], "relaxed_in": "r²SCAN", "starting_structure": "a calculated one from the Materials Project"}, "values": {"electron_phonon_coupling_lambda": 0.29, "lambda_by_the_element_that_moves": {"Dy": 0.19, "Sn": 0.06, "C": 0.04}, "three_lowest_branches_share_of_lambda_percent": 26, "most_strongly_coupled_share_of_the_zone_that_gives_half_of_lambda_percent": 41, "superconducting_temperature_without_4f_moments_K": 0.0, "superconducting_temperature_at_other_mu_star_without_4f_moments_K": {"0.10": 0, "0.16": 0}, "superconducting_temperature_anisotropic_without_4f_moments_K": 0.0, "sommerfeld_coefficient_with_phonon_enhancement_mJ_per_K2_per_mol_of_formula_units": 6.1, "states_of_both_spins_at_fermi_level_per_eV_per_atom": 0.4, "plasma_energy_eV": 3.3, "root_mean_square_fermi_speed_1e6_m_per_s": 0.49, "coupling_weighted_logarithmic_mean_phonon_energy_meV": 14, "coupling_weighted_root_mean_square_phonon_energy_meV": 24, "lambda_times_mean_square_phonon_energy_meV2": 170, "phonon_energy_below_which_half_of_lambda_lies_meV": 12, "highest_phonon_energy_meV": 65}, "ground_state": {"method": "r²SCAN", "program": "our DFT code", "energy_above_hull_meV_per_atom": 0, "magnetic_order_without_4f_moments": "none"}, "notes_on_the_results": {"notes": ["With an eighth of the points on the mesh for the Fermi surface, λ comes out 1% higher. The full mesh's density of states is within 3% of the converged one. The phonons' own mesh wasn't refined. The phonons were calculated directly at none of the wavevectors that would double the primitive cell, so an instability there could be missed."]}, "run_times": {"this_property": ["Our DFT code, r²SCAN single point, 2 runs (5 atoms): 13 s (5×5×5 k-mesh) and 19 s (686 k-points) on 4 vCPUs (Intel Xeon).", "Our DFT code, r²SCAN relaxation (5 atoms, 500 k-points, 2 steps): 10 s on 4 vCPUs (Intel Xeon).", "Our DFT code, r²SCAN DFPT electron–phonon coupling with its ground state, Boltzmann resistivity and Eliashberg equations (5 atoms, 6×6×6 k-mesh, 3×3×3 q-mesh, 18×18×18 fine k- and q-mesh): 11 min on 16 vCPUs (Intel Xeon).", "Together these used 3.1 vCPU-hours."]}}